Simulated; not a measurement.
{"formula": "Mg2ZnTeO6", "space_group": "R3", "property": "lattice thermal conductivity", "of": {"temperature_K": 300}, "method": {"name": "the phonons' Boltzmann equation with three-phonon, four-phonon and isotope scattering, and wave-like tunnelling between branches, on forces from r²SCAN", "program": "The DFT code, phono3py 4.13 and FourPhonon 1.3, with our own scripts for the force constants", "known_error": "In our test of r²SCAN near 300 K on 44 crystals that are bonded in three dimensions, it lay typically 13% above single crystals' measured values and 50% above polycrystals', and one in ten was off by a factor of 2."}, "notes": ["Mg and Zn are ordered here on sites with like surroundings, over which a real sample may mix them at random. The conductivity is the ordered model's. Scattering by disorder is left out, so the disordered alloy's may be several times lower, above all where it mixes unlike masses.", "The conductivity is a mean over directions, for the perfect lattice as it is at 0 K, whether or not that survives to this temperature.", "The force constants were fitted to the forces in 142 randomly displaced supercells, with Born charges found by perturbation theory with r²SCAN.", "The strongest bonds set the cubic forces' share, which says little of a loosely held atom.", "The carriers' medians are weighted by the heat that each mode carries, and that of the free path needn't be the product of the other two. These medians follow whichever modes still carry the heat, so more scattering can raise them.", "Branches are counted from the lowest at each wavevector.", "The phonons' mesh has 1,089 wavevectors, and a listed mode's share of the heat is that of all its equivalent wavevectors together. The modes nearest Γ also stand for the longer waves that the mesh misses, so their shares, and those of the lowest frequencies, depend on the mesh.", "Tunnelling between branches is in the conductivity, and is left out of the shares of the heat and of the medians.", "An element's sites are numbered in the order in which the structure lists them.", "Wavevectors q are in the reciprocal axes of the conventional cell.", "The values leave out spin–orbit coupling.", "The remaining notes are on the crystal's structure and ground state.", "The gap in r²SCAN is typically 20 to 30% too narrow, by our tests."], "values": {"conductivity_W_per_m_K": 7.1, "conductivity_by_axis_W_per_m_K": {"a": 7.2, "b": 7.2, "c": 6.9}, "isotopically_pure_conductivity_W_per_m_K": 7.2, "conductivity_in_100_nm_grains_W_per_m_K": 4.2, "conductivity_by_axis_within_one_100_nm_grain_W_per_m_K": {"a": 4.3, "b": 4.3, "c": 4.0}, "frequency_below_which_heat_is_carried_in_100_nm_grains_cm-1": {"50%": 81, "90%": 186}, "percent_of_heat_by_the_lowest_three_branches_in_100_nm_grains": 83, "lattice_thermal_diffusivity_mm2_per_s": 2.5, "isochoric_heat_capacity_MJ_per_m3_K": 2.86, "heat_carriers": {"median_free_path_nm": 55, "median_speed_km_per_s": 3.7, "median_lifetime_ps": 13, "percent_of_heat_capacity_that_carries_half_the_heat": 0.5}, "frequency_below_which_heat_is_carried_cm-1": {"50%": 64, "90%": 135}, "percent_of_heat_by_frequency_cm-1": {"0 to 50": 35, "50 to 75": 26, "75 to 100": 20, "100 to 125": 8, "125 to 150": 4, "150 to 175": 1, "175 to 200": 1, "200 to 225": 0, "225 to 250": 0, "over 250": 5}, "percent_of_heat_by_branch": {"1": 20, "2": 43, "3": 26, "4": 3, "5": 1, "6": 1, "7 to 30": 6}, "modes_that_carry_the_most_heat": [{"branch": 3, "at": "q = (1/11, 0, 0)", "equivalent_wavevectors": 6, "frequency_cm-1": 48, "speed_km_per_s": 7.0, "lifetime_ps": 34, "percent_of_heat": 8.5}, {"branch": 2, "at": "q = (1/11, 0, 0)", "equivalent_wavevectors": 6, "frequency_cm-1": 26, "speed_km_per_s": 4.0, "lifetime_ps": 86, "percent_of_heat": 7.1}, {"branch": 2, "at": "q = (1/11, 0, 1/3)", "equivalent_wavevectors": 6, "frequency_cm-1": 43, "speed_km_per_s": 4.0, "lifetime_ps": 62, "percent_of_heat": 5.3}, {"branch": 2, "at": "q = (0, 1/11, 1/3)", "equivalent_wavevectors": 6, "frequency_cm-1": 42, "speed_km_per_s": 4.1, "lifetime_ps": 44, "percent_of_heat": 3.9}, {"branch": 3, "at": "q = (0, 0, 1/3)", "equivalent_wavevectors": 2, "frequency_cm-1": 54, "speed_km_per_s": 6.6, "lifetime_ps": 36, "percent_of_heat": 3.7}, {"branch": 3, "at": "q = (1/11, 0, 1/3)", "equivalent_wavevectors": 6, "frequency_cm-1": 69, "speed_km_per_s": 6.2, "lifetime_ps": 13, "percent_of_heat": 2.6}, {"branch": 1, "at": "q = (0, 1/11, 1/3)", "equivalent_wavevectors": 6, "frequency_cm-1": 40, "speed_km_per_s": 4.3, "lifetime_ps": 23, "percent_of_heat": 2.2}, {"branch": 2, "at": "q = (1/11, 1/11, 0)", "equivalent_wavevectors": 6, "frequency_cm-1": 48, "speed_km_per_s": 4.0, "lifetime_ps": 33, "percent_of_heat": 2.1}], "heat_capacity_weighted_anharmonic_linewidth_percent_of_frequency": 1.6, "cubic_forces_at_classical_thermal_displacements_percent_of_harmonic": 14, "four_phonon_percent_of_heat_carrying_phonons_scattering": 11, "tunnelling_percent_of_conductivity": 3}, "structure": {"cell": {"a": 5.161, "c": 13.894}, "sites": [["Mg", "3a", 0, 0, 0], ["Mg", "3a", 0, 0, 0.49], ["Zn", "3a", 0, 0, 0.2162], ["Te", "3a", 0, 0, 0.6953], ["O", "9b", 0.001, 0.7099, 0.6043], ["O", "9b", 0.0299, 0.3351, 0.7639]], "relaxed_in": "r²SCAN", "starting_structure": "a calculated one from the Alexandria database"}, "ground_state": {"method": "r²SCAN", "program": "dft", "energy_above_hull_meV_per_atom": 25, "magnetic_order": "none"}, "notes_on_the_results": {"notes": ["The conductivity would be 13% higher without four-phonon scattering, and 1% lower in the relaxation-time approximation.", "Our own correction for the longest sound waves, which phono3py's mesh samples poorly, gives 15% of the conductivity.", "The grains' walls are taken to scatter every phonon. The conductivity in grains includes 0.25 W/(m K) of tunnelling, which was calculated again with the walls' scattering added to the modes' widths. The values by axis within one grain include tunnelling.", "Tunnelling isn't calculated again for the mean values without four-phonon scattering and with one isotope of each element, but is held at 0.25 W/(m K).", "By the fitted force constants, the lowest optical mode at Γ is 119 cm⁻¹, moving the atoms mostly along c, with 74% of its kinetic energy on Zn and 14% on O; and the lowest mode of the waves that double the cell, at q = (0, 0, 3/2), is 89 cm⁻¹, moving the atoms mostly perpendicular to c, with 45% of its kinetic energy on Te, 27% on O (13% on O1 and 13% on O2) and 18% on Zn. A mode can be low because its atoms are heavy, so these shares needn't show which atom is held most loosely.", "A separate calculation of its harmonic spectrum, by frozen waves, found no imaginary mode at its own wavevectors."]}, "run_times": {"this_property": ["Drawing of randomly displaced supercells: 2 s on 4 vCPUs (AMD EPYC).", "r²SCAN single point, 144 runs: from 5 s (30 atoms, 12 k-points) to 15 s (40 atoms, 12 k-points) on 4 vCPUs (AMD EPYC), summing to 25 min.", "r²SCAN single point, 2 runs (50 atoms, 12 k-points): 9 to 10 s each on 16 vCPUs (Intel Xeon).", "r²SCAN DFPT permittivity and Born charges with their ground state (10 atoms, 98 k-points, further k-points of its own for the field's response): 9 s on 16 vCPUs (Intel Xeon).", "phono3py and FourPhonon, phonon Boltzmann transport with three-phonon scattering and randomly sampled four-phonon processes, after a fit of force constants to given forces (10 atoms, 1,089 three-phonon q-points): 3.9 min on 16 vCPUs (AMD EPYC).", "Together these used 2.8 vCPU-hours."]}}